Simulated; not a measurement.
{"formula": "RuTeSe", "space_group": "P2_1/c", "property": "Bader charges", "method": {"name": "r²SCAN, with Bader's analysis of the density", "program": "our DFT code", "known_error": "In our tests on over 100 crystals, our DFT code's and VASP's mean charges of an element differed by 0.01 e in the median, and by about 0.3 e at most, in perchlorates, where our DFT code's match a calculation with all the electrons."}, "notes": ["A Bader charge is not an oxidation state: in a salt it's usually smaller, and in an alloy it also counts how the atoms share the space.", "Our own script averages the atoms' charges, and gives any maximum of the density on a bond between two like atoms of a non-metal or metalloid to those atoms.", "The values leave out spin–orbit coupling."], "caution": "The crystal's structure or ground state is in some doubt; see the notes after the results.", "values": {"mean_charges_e": {"Ru": 0.17, "Te": 0.19, "Se": -0.36}, "mean_basin_volumes_Å3": {"Ru": 16.7, "Te": 24.1, "Se": 21.4}}, "structure": {"cell": {"a": 6.434, "b": 6.222, "c": 6.444, "beta": 105.36}, "sites": [["Ru", "4e", 0.2413, 0.0063, 0.2459], ["Te", "4e", 0.3533, 0.6285, 0.1435], ["Se", "4e", 0.14, 0.1292, 0.8572]], "relaxed_in": "r²SCAN", "starting_structure": "a calculated one from the Alexandria database"}, "ground_state": {"method": "r²SCAN", "program": "our DFT code", "energy_above_hull_meV_per_atom": 22, "magnetic_order": "none"}, "notes_on_the_results": {"notes": ["The remaining notes are on the crystal's structure and ground state.", "Another structure of this formula, one from the Materials Project in space group P2_13, lies 6 meV per atom below the crystal.", "Without spin–orbit coupling, a narrow gap in r²SCAN of a compound of Sb, Te, Hg or Tl can be too wide as well as too narrow."]}, "run_times": {"this_property": ["Our DFT code, r²SCAN single point with Bader charges (12 atoms, 150 k-points): 35 s on 4 vCPUs (AMD EPYC)."]}}